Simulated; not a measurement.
{"formula": "Sc2InAlC", "space_group": "P4/mmm", "property": "optical response and colour of a metal", "method": {"name": "r²SCAN", "program": "dft", "known_error": "In our tests on 21 metals, its reflectance near 633 nm missed the measured one by 4 percentage points in the median, but by 19 to 28 in copper, TiN and AuAl₂, and in an earlier test by 38 in VN."}, "notes": ["The spectrum is that of independent particles, without local fields or spin–orbit coupling. The free electrons' damping isn't calculated, but taken as 0.1 eV. The transitions between bands are smeared by 0.1 eV, and their lifetimes, which would smooth peaks and dips, are left out.", "A reflectance is a flat surface's at normal incidence, and the colour is that of its mirror reflection in daylight. They and ε are means over polarisations. The film is free-standing and has that mean ε, and the sunlight is AM1.5G. The sphere is far smaller than the wavelength, and a value for a range is a mean over photon energy. The dip is the lowest clear local minimum from 390 to 750 nm, and its place is only rough.", "The lowest plasmon is taken as the first energy at which ε₁ rises through zero with an ε₂ under 2, or under 5 if that zero is sharp. The strongest peak of energy loss can lie far higher. Over 8 eV ε₁ often grazes zero, so the plasmon can be many eV wide, and another zero could have counted. Its energy hasn't been tested against measurement."], "structure": {"cell": {"a": 4.606, "c": 4.008}, "sites": [["Sc", "2e", 0, 0.5, 0.5], ["In", "1a", 0, 0, 0], ["Al", "1c", 0.5, 0.5, 0], ["C", "1d", 0.5, 0.5, 0.5]], "relaxed_in": "r²SCAN", "starting_structure": "a calculated one from the Alexandria database"}, "values": {"unscreened_plasma_energy_of_free_electrons_eV": 2.3, "polarisation_of_plasmon_and_onset": "none, as they are those of the mean ε", "lowest_plasmon_eV": 14.09, "interband_onset_eV": null, "reflectance_percent": {"450 nm": 49, "550 nm": 50, "633 nm": 52, "650 nm": 52}, "permittivity_at_633_nm": {"ε1": 3.4, "ε2": 22}, "dip_in_reflectance": {"wavelength_nm": 400, "reflectance_percent": 49}, "interband_ε2": {"0.5 eV": 27, "0.75 eV": 30, "1 eV": 41, "1.25 eV": 32, "1.5 eV": 23, "2 eV": 21, "3 eV": 15, "5 eV": 8.2}, "colour_CIELAB": {"L*": 76, "a*": 1, "b*": 1, "C*": 2}, "sunlight_absorbed_by_an_opaque_piece_percent": 46, "daylight_through_a_10_nm_film_percent": 24, "width_of_hyperbolic_range_eV": 0.0, "absorption_of_a_small_sphere_in_water_um2_per_um3": {"400 to 700 nm": 14, "700 to 1350 nm": 5.0}, "mean_interband_ε2_from_800_to_2500_nm": 31}, "ground_state": {"method": "r²SCAN", "program": "dft", "energy_above_hull_meV_per_atom": 55, "magnetic_order": "none"}, "notes_on_the_results": {"notes": ["The mean ε₁ first rises through zero at 0.31 eV, but with an ε₂ of 40 that is too damped to count as a plasmon. The lowest zero that is sharp, or has little loss, is the plasmon at 14.09 eV.", "Up to 8 eV, the mean ε₂ of the transitions between bands has a local peak of 41 at 1.0 eV. It is already over 1 at 0.3 eV, the lowest energy that is looked at, so no onset is given. A clear window, in which it stays under 1 just above the plasmon, is looked for only where the plasmon lies under 5 eV.", "At 633 nm, depending on the polarisation, it reflects 55% across c and 47% along c, a contrast of 9 points by the unrounded values.", "The absorption of a small sphere of it in water has no strong, clear peak between 0.5 and 5 eV, but rises to 56 μm² per μm³ by 5 eV. The sphere's plasmon needs ε₁ near −3.5 and a small ε₂.", "From 4.64 eV to 5.53 eV, ε₁ is negative for one polarisation and positive for another, and that is the widest of several such stretches. But to count as hyperbolic it has to be larger in size than ε₂ in both, and no such range is 0.05 eV wide. Within that stretch it comes nearest at 5.20 eV, where ε is −2.4 + 8.4i across c and 1.4 + 8.1i along c."]}, "run_times": {"this_property": ["r²SCAN single point with independent-particle optics (5 atoms, 686 k-points, 58 bands, k·p interpolation between the k-points): 39 s on 4 vCPUs (AMD EPYC)."]}}